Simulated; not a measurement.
{"formula": "MgHgS2", "space_group": "Pna2_1", "property": "piezoelectric response", "method": {"name": "r²SCAN, from the Berry phases and stresses of strained cells, the Born charges and the vibrations at Γ, at 0 K", "program": "dft", "known_error": "In our tests of r²SCAN on three crystals like wurtzite, d₃₃ was 2 to 20% from the measured one, and a soft crystal's coefficients, or those whose electrons' and atoms' parts largely cancel, can be much further off."}, "notes": ["The coefficients are the independent ones of one domain, in Voigt's notation, with x along a and y in the plane of a and b. e is for a held strain, and d for a free crystal. Both change sign in the inverted crystal.", "The values leave out spin–orbit coupling.", "The remaining notes are on the crystal's structure and ground state.", "The gap in r²SCAN is typically 20 to 30% too narrow, by our tests."], "structure": {"cell": {"a": 7.107, "b": 8.167, "c": 6.687}, "sites": [["Mg", "4a", 0.0837, 0.1247, 0], ["Hg", "4a", 0.0874, 0.624, 0.0017], ["S", "4a", 0.0745, 0.1175, 0.3661], ["S", "4a", 0.0894, 0.6334, 0.3859]], "relaxed_in": "r²SCAN", "starting_structure": "a calculated one from the Alexandria database"}, "values": {"largest_longitudinal_e_C_per_m2": 0.5, "largest_longitudinal_d_pC_per_N": 10.2, "largest_shear_d_pC_per_N": 20.1, "size_of_hydrostatic_d_pC_per_N": 1.1, "largest_longitudinal_g_mV_m_per_N": 90.0, "largest_thickness_coupling_k2_percent": 2.4, "largest_shear_thickness_coupling_k2_percent": 5.8, "largest_clamped_film_e31f_C_per_m2": 0.54, "largest_harvesting_figure_GPa": 2.8, "e_C_per_m2": {"e15": -0.29, "e24": -0.26, "e31": -0.32, "e32": -0.31, "e33": 0.5}, "d_pC_per_N": {"d15": -20.1, "d24": -17.2, "d31": -5.8, "d32": -5.6, "d33": 10.2}, "elastic_constants_GPa": {"C11": 83.6, "C12": 49.3, "C13": 42.9, "C22": 81.7, "C23": 42.6, "C33": 96.0, "C44": 15.1, "C55": 14.7, "C66": 16.7}}, "ground_state": {"method": "r²SCAN", "program": "dft", "energy_above_hull_meV_per_atom": 35, "magnetic_order": "none"}, "notes_on_the_results": {"notes": ["The longitudinal e is largest in size along c, at +0.50 C/m². Of that, −0.70 comes from the electrons with the atoms held, and +1.20 from the atoms' shifts.", "A plate's most nearly longitudinal thickness vibration has a coupling k² of up to 2.4%, with the plate's normal along c. Along it, the static permittivity with the cell held is 11.9, and the stiffness against stretching is 96 GPa. A shear thickness vibration's k² is up to 5.8%, with the normal along (x, y, z) = (0.52, 0.00, 0.86). Its motion is along (x, y, z) = (0.91, 0.00, −0.42), with an e of 0.37 C/m² in size and a stiffness at zero field of 20.9 GPa. The static permittivity along that normal is 11.8.", "In a film that its substrate holds in the plane, the transverse coefficient e₃₁,f, which is the charge on its faces for a stretch in the plane, is up to 0.54 C/m² in size, with the film's normal along c. With that normal, e₃₁,f is −0.54 C/m² for a stretch along (x, y, z) = (1.00, 0.00, 0.00), against −0.53 for one across that. Of the −0.54, +0.65 comes from the electrons with the atoms held, and −1.19 from the atoms' shifts. The harvesting figure e₃₁,f²/ε is up to 2.8 GPa, with the normal along (x, y, z) = (0.90, 0.00, 0.43), where the film's relative permittivity is 11.7.", "In size, the largest longitudinal d is 10.2 pC/N, along c. The largest voltage coefficient g of a plate with electrodes on its faces, which is d over the free crystal's permittivity, both along its normal, is 90.0 mV m/N, along c. The largest shear coefficient of any cut is 20.1 pC/N in size, with the field along a, and the shear in a plane that contains the field. The hydrostatic coefficient, which is the polarisation that an equal pressure on all sides gives, is 1.1 pC/N in size. For a field along the polar axis, in whichever sense gives the larger result, the least of the three principal strain coefficients is −5.8 pC/N."]}, "run_times": {"this_property": ["r²SCAN DFPT Γ-point phonons, permittivity and Born charges with their ground state (16 atoms, 48 k-points, 150-point k-mesh for the density and further k-points of its own for the field's response): 1.7 min on 16 vCPUs (AMD EPYC).", "r²SCAN single point with Berry-phase polarisation (16 atoms, 100 k-points): 35 s on 4 vCPUs (Intel Xeon).", "r²SCAN single point with Berry-phase polarisation, 6 runs (16 atoms, 100 k-points): 14 to 22 s each on 16 vCPUs (Intel Xeon), summing to 1.8 min.", "Together these used 58 vCPU-minutes."]}}